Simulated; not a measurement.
{"formula": "SiC", "space_group": "P3m1", "property": "point defect", "of": {"defect": "N on C's site", "site": ["C", "1a", 0, 0, 0.6752]}, "method": {"name": "r²SCAN supercell at one k-point, searched from several starting structures in PBEsol, corrected for its size, and set against HSE06's band edges", "program": "VASP 6.6.1, with our DFT code for the band edges and the permittivity, and pydefect 0.10.1 for the correction", "known_error": "Twenty donors' levels were 0.15 eV from measured ones on average, but the seven deeper than 0.1 eV were 0.4 off and the worst 1.4; formation energies were 0.5 eV off for Schottky and Frenkel pairs, nearly all in halides, and a like calculation of neutral oxygen vacancies was 0.8 eV off."}, "notes": ["The remaining notes are on the crystal's structure and ground state.", "The gap in r²SCAN is typically 20 to 30% too narrow, by our tests."], "caution": "Some of these results are doubtful; see the notes after them.", "values": {"host_band_gap_eV": 2.9, "stable_charges": [1, 0], "transition_levels": [{"charges": "+1/0", "above_valence_band_eV": 2.84, "below_conduction_band_eV": 0.06, "kind": "shallow donor"}], "formation_energy_with_fermi_level_at_valence_band_top_eV": {"+1": -1.27, "0": 1.57}, "formation_energy_with_fermi_level_in_mid_gap_eV": 0.18, "growth_for_these_energies": {"favours_the_defect": "most", "chemical_potentials_from_elements_at_0_K_eV": {"N": -2.25, "C": -0.6}, "in_equilibrium_with": ["elemental Si", "solid Si₃N₄ from the Materials Project"]}}, "measured": ["Measured on SiC (4H, P63mc): defect level below the conduction band 0.124 eV (for N, donor).", "Measured on SiC (6H, P63mc): defect level below the conduction band 85 meV (for N, donor, shallowest level).", "Measured on SiC (6H, P63mc): defect level below the conduction band 142.4 meV (for N, donor, k2 site).", "Measured on SiC (6H, P63mc): defect level below the conduction band 137.6 meV (for N, donor, k1 site).", "Measured on SiC (4H, P63mc): defect level below the conduction band 109 meV, or 0.109 eV (single crystal, for N, donor, cubic site, N_D 1.5e17 cm-3, Hall effect).", "Measured on SiC (6H, P63mc): defect level below the conduction band 137.6 meV (for N, donor, cubic site c1)."], "structure": {"cell": {"a": 3.078, "c": 25.182}, "sites": [["Si", "1a", 0, 0, 0], ["Si", "1a", 0, 0, 0.2001], ["Si", "1a", 0, 0, 0.4001], ["Si", "1a", 0, 0, 0.6002], ["Si", "1b", "1/3", "2/3", 0.1001], ["Si", "1b", "1/3", "2/3", 0.5002], ["Si", "1b", "1/3", "2/3", 0.8001], ["Si", "1c", "2/3", "1/3", 0.3001], ["Si", "1c", "2/3", "1/3", 0.7], ["Si", "1c", "2/3", "1/3", 0.9001], ["C", "1a", 0, 0, 0.075], ["C", "1a", 0, 0, 0.275], ["C", "1a", 0, 0, 0.4751], ["C", "1a", 0, 0, 0.6752], ["C", "1b", "1/3", "2/3", 0.1753], ["C", "1b", "1/3", "2/3", 0.5754], ["C", "1b", "1/3", "2/3", 0.8753], ["C", "1c", "2/3", "1/3", 0.3753], ["C", "1c", "2/3", "1/3", 0.775], ["C", "1c", "2/3", "1/3", 0.9751]], "relaxed_in": "r²SCAN", "starting_structure": "a measured one from the Crystallography Open Database"}, "ground_state": {"method": "r²SCAN", "program": "our DFT code", "energy_above_hull_meV_per_atom": 0, "magnetic_order": "none"}, "notes_on_the_results": {"notes": ["Charges from +1 to −1 were calculated, in a supercell of 180 atoms whose images lie 9.2 Å apart. There, at one mean-value k-point, away from Γ, VASP relaxed twelve defect structures with PBEsol, and then, with r²SCAN, the best at each charge that the defect held. A relaxation stops, often at its first step in the second functional, once it is predicted to gain under 4 meV more in the first or 8 meV in the second, and that gain is counted. One that runs out of steps may have up to 50 meV left. The size correction (after Kumagai and Oba) uses a static permittivity of 9.8 to 10.3 by axis. Of three sites it is on the one that is lowest at a charge of +1, by 0.03 and 0.04 eV in PBEsol. Its other charges were started only there, and on another site its levels may differ. Of the ten sites that C has, only three were calculated.", "Aligned by the mean electrostatic potential, HSE06's valence-band top lies 0.49 eV below r²SCAN's, and its conduction-band bottom 0.03 eV above r²SCAN's, whose gap is 2.38 eV with the supercell's settings. Unless it is said below, a deep level stays put while those edges move, so its depth changes by that edge's shift.", "The level (+1/0) is shallow: no deeper state of its electron was found by a search that began in PBEsol, and a hydrogen-like model with a calculated band mass of 0.47 free-electron masses binds it by roughly 0.065 eV.", "At a charge of +1, it has 4 Si at 1.91 Å, where C had 4 Si at 1.89 Å.", "At a charge of −1 the extra electrons spread widely from each of the search's usual starting structures that settled in PBEsol, whose conduction band lies too low. So four distorted starting structures were relaxed again at a k-point where that band lies 0.38 eV higher. The lowest structure that kept those electrons localised wasn't the best at that charge back at the usual k-point. A DX centre isn't ruled out.", "With the Fermi level at the valence-band top, the formation energy is 4.93 eV at a charge of −1. By these runs that charge is never stable, and in a larger cell the defect may not keep it.", "N₂ is taken as no richer than at 1000 K and 1 bar, and all else is at 0 K. With the Fermi level less than 1.27 eV above the valence-band top its energy is below zero, so it would form until it had pushed the Fermi level back.", "Only the nearest neighbours are listed, so longer bonds may be left out. HSE06 often makes so wide a gap too narrow, by a few tenths of an eV or, in the widest, by over 2 eV, so levels may lie further from one edge or both than is given, and one just inside the true gap may be missed. The edges' error also passes into the formation energies of charged states, and of those with a shallow or localised carrier.", "The remaining notes are on the crystal's structure and ground state.", "Another structure of this formula is level with the crystal within the error of its estimate. The estimate rests on a stored DFT result in VASP's r²SCAN, shifted by a fit to the scale of our DFT code's r²SCAN. Only the shift depends on a structure that a learned potential relaxed."]}, "run_times": {"this_property": ["Our DFT code, r²SCAN single point (20 atoms, 64 k-points): 9 s on 4 vCPUs (AMD EPYC 7R13).", "Our DFT code, HSE06 single point (20 atoms, 64 k-points): 28 s on 16 vCPUs (AMD EPYC).", "Our DFT code, r²SCAN single point with band energies (20 atoms, 144 k-points, bands at 4 k-points): 10 s on 4 vCPUs (Intel Xeon 6975P-C).", "Our DFT code, r²SCAN DFPT Γ-point phonons, permittivity and Born charges with their ground state (20 atoms, 64 k-points, further k-points of its own for the field's response): 5 s on one H100 GPU.", "pydefect, finite-size charge corrections, 14 runs: 3 to 5 s each on 4 vCPUs, summing to 50 s.", "Its runs, timed or not, include those on the perfect crystal, and any on an element, but not those behind its hull of competing phases."]}}